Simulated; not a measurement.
{"formula": "C34H20CaO8", "space_group": "P-1", "property": "band gap under pressure", "method": {"name": "r²SCAN+rVV10, from cells of slightly less and more volume with the shape and atoms relaxed, at 0 K", "program": "dft", "known_error": "In our tests of r²SCAN on nine mostly stiff crystals without moments, the gap's dE/d ln V was on average 1.0 eV from the measured one and its dE/dP 7 meV per GPa, though a soft crystal's error per GPa can be many times that."}, "notes": ["The remaining notes are on the crystal's structure and ground state.", "The gap in r²SCAN+rVV10 is typically 20 to 30% too narrow, by our tests."], "caution": "Some of these results are doubtful; see the notes after them.", "values": {"gap_slope_with_pressure_meV_per_GPa": -275, "gap_slope_with_log_volume_eV": 1.26, "least_direct_gap_slope_with_log_volume_eV": 0.38, "hydrostatic_bulk_modulus_GPa": 4.6}, "structure": {"cell": {"a": 4.983, "b": 10.962, "c": 15.073, "alpha": 83.25, "beta": 84.5, "gamma": 83.46}, "sites": [["Ca", "1a", 0, 0, 0], ["H", "2i", 0.0302, 0.2736, 0.5174], ["H", "2i", 0.0325, 0.1142, 0.2531], ["H", "2i", 0.0272, 0.3116, 0.8834], ["H", "2i", 0.1261, 0.5634, 0.2536], ["H", "2i", 0.1582, 0.2228, 0.3757], ["H", "2i", 0.3084, 0.8634, 0.2718], ["H", "2i", 0.355, 0.3846, 0.2131], ["H", "2i", 0.3856, 0.1885, 0.055], ["H", "2i", 0.4744, 0.4925, 0.3367], ["H", "2i", 0.4749, 0.7458, 0.4112], ["C", "2i", 0.021, 0.7425, 0.6586], ["C", "2i", 0.022, 0.3735, 0.5084], ["C", "2i", 0.0509, 0.3698, 0.742], ["C", "2i", 0.089, 0.8034, 0.7274], ["C", "2i", 0.0824, 0.5623, 0.5686], ["C", "2i", 0.1023, 0.4319, 0.5771], ["C", "2i", 0.1369, 0.3008, 0.8188], ["C", "2i", 0.1704, 0.6322, 0.6366], ["C", "2i", 0.1907, 0.3546, 0.6585], ["C", "2i", 0.3109, 0.756, 0.7752], ["C", "2i", 0.3681, 0.8158, 0.8531], ["C", "2i", 0.3703, 0.2176, 0.8142], ["C", "2i", 0.4013, 0.5896, 0.682], ["C", "2i", 0.4162, 0.2664, 0.6535], ["C", "2i", 0.4697, 0.6499, 0.7508], ["C", "2i", 0.4746, 0.1514, 0.8982], ["C", "2i", 0.491, 0.7995, 0.2691], ["O", "2i", 0.2145, 0.9015, 0.8815], ["O", "2i", 0.2844, 0.8938, 0.103], ["O", "2i", 0.3066, 0.1472, 0.9684], ["O", "2i", 0.4095, 0.2306, 0.1104]], "relaxed_in": "r²SCAN+rVV10", "starting_structure": "a measured one from the Crystallography Open Database"}, "ground_state": {"method": "r²SCAN+rVV10", "program": "dft", "energy_above_hull_meV_per_atom": 184, "band_gap_eV": 2.74, "magnetic_order": "none"}, "notes_on_the_results": {"notes": ["With 2% less and more volume (steps of 0.02 in ln V), and the shape and atoms relaxed, the pressure changes by +0.09 and −0.09 GPa, which is a bulk modulus of 4.6 GPa. Each 1% of volume changes a by −0.01%, b by 0.96% and c by −0.04%, and the angles too.", "The r²SCAN+rVV10 gap changes by −25 meV when squeezed and by +26 meV when stretched, so dE/d ln V is 1.26 eV and dE/dP is −275.1 meV per GPa.", "The least direct gap changes by −8 meV when squeezed and by +7 meV when stretched, so its dE/d ln V is 0.38 eV and its dE/dP is −82.2 meV per GPa.", "Its elastic constants didn't settle whether the structure is mechanically stable, and these results are for it with its symmetry kept.", "A slope of under 1 eV in the volume is within the method's error, so even its sign is unsure."]}, "run_times": {"this_property": ["r²SCAN+rVV10 relaxation in a fixed cell, 11 runs (63 atoms, 56 k-points): from 34 s (1 step) to 2.4 min (8 steps) on 16 vCPUs (AMD EPYC), summing to 17 min.", "r²SCAN+rVV10 single point with band energies, 3 runs (63 atoms, bands at 29 k-points): from 19 s (12 k-points) to 21 s (16 k-points) on 16 vCPUs (AMD EPYC), summing to 60 s.", "Together these used 4.9 vCPU-hours."]}}